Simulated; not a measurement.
{"material": "amorphous CaSiO₃ on GaN", "family": "amorphous insulators on GaN and silicon carbide", "design": {"channel": "GaN", "host": "Si", "guest": "Ca", "share": 0.5, "nitrogen": 0}, "what": "one periodic stack of amorphous CaSiO₃ and GaN(0001), with two interfaces", "formula": "Ca24Ga120H18N120O81Si24", "method": "Quenched from the melt with the learned potential PET-MAD, and partly relaxed in r²SCAN with the channel's inner planes held. The barriers use this stack's line-up, HSE06 edges for the channel, and dielectric-dependent PBE0 edges for the vibrating glass. The channel is two mirrored halves, whose backs are capped with hydrogen and face each other across a gap.", "check_against_measurements": {"summary": "Barriers for holes were compared with 18 photoemission values from three groups, mostly of simple oxides on GaN. A change of insulator within one group's values was 0.63 eV off, against 1.03 eV for predicting no change, but among the metal oxides alone it was hardly better than predicting no change. Barriers for electrons failed the same check (1.6 eV off, no better than no change), and oxynitrides, the interface's own dipole and the other properties are unchecked.", "properties": {"barrier for holes": {"bar": "missed, with an error in a change of 0.63 eV, where 0.5 was allowed and predicting no change gives 1.03", "least_change_taken_as_resolved": "0.65 eV"}}, "failed": {"barrier for electrons": "an error in a change of 1.63 eV, against a bar of 0.50 and 1.60 for predicting no change"}}, "known_limit": "Against 12 measured cases on GaN and SiC, ten of this method's conduction edges were within about 0.8 eV, as often high as low. MgO's was about 3 eV too low, and that of an oxide of Al and Ti 1.5 eV too high. So a change in the barrier for electrons between insulators was no better than predicting none.", "caveats": ["By our own rule, a cell is partly crystallised if its cations' strongest Bragg peak is over half a perfect crystal's. Glassy ones have 0.15 to 0.4 of it, and some lie between.", "The hybrid's gaps of these glasses can miss those of real films by about 2 eV either way. Silica's is 9.9 eV against a measured 8.9 (Afanas'ev and Stesmans, 2000), and MgO's barriers on GaN are 2.3 eV for holes and 0.1 for electrons, against a measured 1.2 and 2.8 (Supardan and colleagues, 2019)."], "against_photoemission": "This very pair wasn't compared. In the check's SiO₂ on GaN, the barrier for holes is within 0.1 eV of the median of 2 series of measurements (whose values span 1.2 eV). This design may miss by another amount.", "quench_ps": 13.8, "partly_crystallised": false, "strongest_bragg_peak_of_the_cations": 0.18, "barriers_ev": {"electrons": 3.633, "holes": 0.554}, "r2scan_gap_at_one_k_point_ev": 0.824, "largest_force_left_ev_angstrom": 0.052, "structure_from_learned_potential": {"lattice_angstrom": [[9.567, 5.524, 0.0], [-9.567, 5.524, 0.0], [0.0, 0.0, 48.631]], "sites_fractional": [["Ga", 0.9997, 0.5027, 0.5771], ["Ga", 0.1647, 0.8375, 0.5737], ["Ga", 0.996, 0.9997, 0.5759], ["Ga", 0.1626, 0.334, 0.5795], ["Ga", 0.3281, 0.6684, 0.5782], ["Ga", 0.3306, 0.167, 0.5739], ["Ga", 0.4954, 0.5013, 0.5765], ["Ga", 0.6676, 0.835, 0.5782], ["Ga", 0.4973, 0.001, 0.577], ["Ga", 0.6614, 0.3305, 0.575], ["Ga", 0.8269, 0.66, 0.5784], ["Ga", 0.8321, 0.1662, 0.5768], ["N", 0.1647, 0.6677, 0.5626], ["N", 0.3333, 0.0017, 0.562], ["N", 0.1632, 0.1676, 0.5638], ["N", 0.3295, 0.5021, 0.5649], ["N", 0.4988, 0.8335, 0.5656], ["N", 0.4981, 0.3361, 0.5628], ["N", 0.6648, 0.6677, 0.5644], ["N", 0.83, 0.9993, 0.5628], ["N", 0.6653, 0.1667, 0.5638], ["N", 0.8304, 0.4965, 0.564], ["N", 0.9912, 0.8294, 0.5642], ["N", 0.9978, 0.3351, 0.5646], ["Ga", 0.1667, 0.6661, 0.5232], ["Ga", 0.3339, 0.0002, 0.5226], ["Ga", 0.1657, 0.1672, 0.5235], ["Ga", 0.3324, 0.5002, 0.5242], ["Ga", 0.5, 0.833, 0.5244], ["Ga", 0.5001, 0.3343, 0.5228], ["Ga", 0.6669, 0.6674, 0.524], ["Ga", 0.8325, 0.9996, 0.5233], ["Ga", 0.6669, 0.1665, 0.5235], ["Ga", 0.8337, 0.5, 0.5236], ["Ga", 0.9979, 0.8325, 0.5236], ["Ga", 0.0, 0.3337, 0.5242], ["N", 0.0, 0.5, 0.5104], ["N", 0.1667, 0.8333, 0.5104], ["N", 0.0, 0.0, 0.5104], ["N", 0.1667, 0.3333, 0.5104], ["N", 0.3333, 0.6667, 0.5104], ["N", 0.3333, 0.1667, 0.5104], ["N", 0.5, 0.5, 0.5104], ["N", 0.6667, 0.8333, 0.5104], ["N", 0.5, 0.0, 0.5104], ["N", 0.6667, 0.3333, 0.5104], ["N", 0.8333, 0.6667, 0.5104], ["N", 0.8333, 0.1667, 0.5104], ["Ga", 0.0, 0.5, 0.4701], ["Ga", 0.1667, 0.8333, 0.4701], ["Ga", 0.0, 0.0, 0.4701], ["Ga", 0.1667, 0.3333, 0.4701], ["Ga", 0.3333, 0.6667, 0.4701], ["Ga", 0.3333, 0.1667, 0.4701], ["Ga", 0.5, 0.5, 0.4701], ["Ga", 0.6667, 0.8333, 0.4701], ["Ga", 0.5, 0.0, 0.4701], ["Ga", 0.6667, 0.3333, 0.4701], ["Ga", 0.8333, 0.6667, 0.4701], ["Ga", 0.8333, 0.1667, 0.4701], ["N", 0.1667, 0.6667, 0.457], ["N", 0.3333, 1.0, 0.457], ["N", 0.1667, 0.1667, 0.457], ["N", 0.3333, 0.5, 0.457], ["N", 0.5, 0.8333, 0.457], ["N", 0.5, 0.3333, 0.457], ["N", 0.6667, 0.6667, 0.457], ["N", 0.8333, 1.0, 0.457], ["N", 0.6667, 0.1667, 0.457], ["N", 0.8333, 0.5, 0.457], ["N", 0.0, 0.8333, 0.457], ["N", 1.0, 0.3333, 0.457], ["Ga", 0.1667, 0.6667, 0.4167], ["Ga", 0.3333, 1.0, 0.4167], ["Ga", 0.1667, 0.1667, 0.4167], ["Ga", 0.3333, 0.5, 0.4167], ["Ga", 0.5, 0.8333, 0.4167], ["Ga", 0.5, 0.3333, 0.4167], ["Ga", 0.6667, 0.6667, 0.4167], ["Ga", 0.8333, 1.0, 0.4167], ["Ga", 0.6667, 0.1667, 0.4167], ["Ga", 0.8333, 0.5, 0.4167], ["Ga", 0.0, 0.8333, 0.4167], ["Ga", 1.0, 0.3333, 0.4167], ["N", 0.0, 0.5, 0.4036], ["N", 0.1667, 0.8333, 0.4036], ["N", 0.0, 0.0, 0.4036], ["N", 0.1667, 0.3333, 0.4036], ["N", 0.3333, 0.6667, 0.4036], ["N", 0.3333, 0.1667, 0.4036], ["N", 0.5, 0.5, 0.4036], ["N", 0.6667, 0.8333, 0.4036], ["N", 0.5, 0.0, 0.4036], ["N", 0.6667, 0.3333, 0.4036], ["N", 0.8333, 0.6667, 0.4036], ["N", 0.8333, 0.1667, 0.4036], ["Ga", 0.0, 0.5, 0.3633], ["Ga", 0.1667, 0.8333, 0.3633], ["Ga", 0.0, 0.0, 0.3633], ["Ga", 0.1667, 0.3333, 0.3633], ["Ga", 0.3333, 0.6667, 0.3633], ["Ga", 0.3333, 0.1667, 0.3633], ["Ga", 0.5, 0.5, 0.3633], ["Ga", 0.6667, 0.8333, 0.3633], ["Ga", 0.5, 0.0, 0.3633], ["Ga", 0.6667, 0.3333, 0.3633], ["Ga", 0.8333, 0.6667, 0.3633], ["Ga", 0.8333, 0.1667, 0.3633], ["N", 0.1667, 0.6667, 0.3502], ["N", 0.3333, 1.0, 0.3502], ["N", 0.1667, 0.1667, 0.3502], ["N", 0.3333, 0.5, 0.3502], ["N", 0.5, 0.8333, 0.3502], ["N", 0.5, 0.3333, 0.3502], ["N", 0.6667, 0.6667, 0.3502], ["N", 0.8333, 1.0, 0.3502], ["N", 0.6667, 0.1667, 0.3502], ["N", 0.8333, 0.5, 0.3502], ["N", 0.0, 0.8333, 0.3502], ["N", 1.0, 0.3333, 0.3502], ["H", 0.3333, 1.0, 0.3292], ["H", 0.1667, 0.1667, 0.3292], ["H", 0.3333, 0.5, 0.3292], ["H", 0.5, 0.8333, 0.3292], ["H", 0.6667, 0.6667, 0.3292], ["H", 0.6667, 0.1667, 0.3292], ["H", 0.8333, 0.5, 0.3292], ["H", 0.0, 0.8333, 0.3292], ["H", 1.0, 0.3333, 0.3292], ["Ga", 0.0009, 0.4974, 0.9997], ["Ga", 0.1678, 0.8298, 0.0009], ["Ga", 0.0002, 0.9967, 0.9998], ["Ga", 0.1717, 0.3338, 0.9984], ["Ga", 0.3308, 0.6639, 0.0026], ["Ga", 0.3328, 0.1644, 0.0012], ["Ga", 0.4992, 0.5008, 0.0028], ["Ga", 0.6676, 0.8316, 0.0027], ["Ga", 0.4973, 0.9999, 0.9993], ["Ga", 0.6648, 0.3289, 0.9984], ["Ga", 0.8312, 0.6626, 0.0009], ["Ga", 0.8313, 0.158, 0.0003], ["N", 0.1647, 0.6619, 0.0146], ["N", 0.3309, 0.9964, 0.0143], ["N", 0.1653, 0.1654, 0.0125], ["N", 0.3327, 0.4989, 0.0145], ["N", 0.4995, 0.8327, 0.0123], ["N", 0.5026, 0.3354, 0.0132], ["N", 0.666, 0.6657, 0.0149], ["N", 0.8338, 0.996, 0.0145], ["N", 0.668, 0.1645, 0.013], ["N", 0.8324, 0.4946, 0.0122], ["N", 0.9995, 0.8296, 0.0127], ["N", 0.0003, 0.3284, 0.0114], ["Ga", 0.1659, 0.6661, 0.0541], ["Ga", 0.3331, 0.9993, 0.0537], ["Ga", 0.1665, 0.1668, 0.053], ["Ga", 0.3328, 0.4993, 0.0542], ["Ga", 0.5, 0.8341, 0.0535], ["Ga", 0.501, 0.3334, 0.0535], ["Ga", 0.6669, 0.6666, 0.0545], ["Ga", 0.8341, 0.0001, 0.0541], ["Ga", 0.6669, 0.1666, 0.0531], ["Ga", 0.833, 0.4985, 0.0529], ["Ga", 0.0002, 0.8332, 0.0532], ["Ga", 0.0005, 0.3328, 0.0526], ["N", 0.0, 0.5, 0.0666], ["N", 0.1667, 0.8333, 0.0666], ["N", 0.0, 0.0, 0.0666], ["N", 0.1667, 0.3333, 0.0666], ["N", 0.3333, 0.6667, 0.0666], ["N", 0.3333, 0.1667, 0.0666], ["N", 0.5, 0.5, 0.0666], ["N", 0.6667, 0.8333, 0.0666], ["N", 0.5, 0.0, 0.0666], ["N", 0.6667, 0.3333, 0.0666], ["N", 0.8333, 0.6667, 0.0666], ["N", 0.8333, 0.1667, 0.0666], ["Ga", 0.0, 0.5, 0.1068], ["Ga", 0.1667, 0.8333, 0.1068], ["Ga", 0.0, 0.0, 0.1068], ["Ga", 0.1667, 0.3333, 0.1068], ["Ga", 0.3333, 0.6667, 0.1068], ["Ga", 0.3333, 0.1667, 0.1068], ["Ga", 0.5, 0.5, 0.1068], ["Ga", 0.6667, 0.8333, 0.1068], ["Ga", 0.5, 0.0, 0.1068], ["Ga", 0.6667, 0.3333, 0.1068], ["Ga", 0.8333, 0.6667, 0.1068], ["Ga", 0.8333, 0.1667, 0.1068], ["N", 0.1667, 0.6667, 0.12], ["N", 0.3333, 1.0, 0.12], ["N", 0.1667, 0.1667, 0.12], ["N", 0.3333, 0.5, 0.12], ["N", 0.5, 0.8333, 0.12], ["N", 0.5, 0.3333, 0.12], ["N", 0.6667, 0.6667, 0.12], ["N", 0.8333, 1.0, 0.12], ["N", 0.6667, 0.1667, 0.12], ["N", 0.8333, 0.5, 0.12], ["N", 0.0, 0.8333, 0.12], ["N", 1.0, 0.3333, 0.12], ["Ga", 0.1667, 0.6667, 0.1602], ["Ga", 0.3333, 1.0, 0.1602], ["Ga", 0.1667, 0.1667, 0.1602], ["Ga", 0.3333, 0.5, 0.1602], ["Ga", 0.5, 0.8333, 0.1602], ["Ga", 0.5, 0.3333, 0.1602], ["Ga", 0.6667, 0.6667, 0.1602], ["Ga", 0.8333, 1.0, 0.1602], ["Ga", 0.6667, 0.1667, 0.1602], ["Ga", 0.8333, 0.5, 0.1602], ["Ga", 0.0, 0.8333, 0.1602], ["Ga", 1.0, 0.3333, 0.1602], ["N", 0.0, 0.5, 0.1734], ["N", 0.1667, 0.8333, 0.1734], ["N", 0.0, 0.0, 0.1734], ["N", 0.1667, 0.3333, 0.1734], ["N", 0.3333, 0.6667, 0.1734], ["N", 0.3333, 0.1667, 0.1734], ["N", 0.5, 0.5, 0.1734], ["N", 0.6667, 0.8333, 0.1734], ["N", 0.5, 0.0, 0.1734], ["N", 0.6667, 0.3333, 0.1734], ["N", 0.8333, 0.6667, 0.1734], ["N", 0.8333, 0.1667, 0.1734], ["Ga", 0.0, 0.5, 0.2136], ["Ga", 0.1667, 0.8333, 0.2136], ["Ga", 0.0, 0.0, 0.2136], ["Ga", 0.1667, 0.3333, 0.2136], ["Ga", 0.3333, 0.6667, 0.2136], ["Ga", 0.3333, 0.1667, 0.2136], ["Ga", 0.5, 0.5, 0.2136], ["Ga", 0.6667, 0.8333, 0.2136], ["Ga", 0.5, 0.0, 0.2136], ["Ga", 0.6667, 0.3333, 0.2136], ["Ga", 0.8333, 0.6667, 0.2136], ["Ga", 0.8333, 0.1667, 0.2136], ["N", 0.1667, 0.6667, 0.2268], ["N", 0.3333, 1.0, 0.2268], ["N", 0.1667, 0.1667, 0.2268], ["N", 0.3333, 0.5, 0.2268], ["N", 0.5, 0.8333, 0.2268], ["N", 0.5, 0.3333, 0.2268], ["N", 0.6667, 0.6667, 0.2268], ["N", 0.8333, 1.0, 0.2268], ["N", 0.6667, 0.1667, 0.2268], ["N", 0.8333, 0.5, 0.2268], ["N", 0.0, 0.8333, 0.2268], ["N", 1.0, 0.3333, 0.2268], ["H", 0.3333, 1.0, 0.2478], ["H", 0.1667, 0.1667, 0.2478], ["H", 0.3333, 0.5, 0.2478], ["H", 0.5, 0.8333, 0.2478], ["H", 0.6667, 0.6667, 0.2478], ["H", 0.6667, 0.1667, 0.2478], ["H", 0.8333, 0.5, 0.2478], ["H", 0.0, 0.8333, 0.2478], ["H", 1.0, 0.3333, 0.2478], ["Si", 0.4266, 0.7827, 0.7186], ["O", 0.8964, 0.5961, 0.7719], ["O", 0.6341, 0.4811, 0.6593], ["Ca", 0.8225, 0.2868, 0.9332], ["O", 0.4576, 0.7695, 0.6865], ["O", 0.9804, 0.0089, 0.614], ["O", 0.809, 0.0112, 0.763], ["O", 0.6119, 0.3163, 0.6161], ["O", 0.0672, 0.6683, 0.8121], ["Si", 0.2377, 0.4778, 0.7487], ["O", 0.1852, 0.6857, 0.9189], ["O", 0.1601, 0.1438, 0.7654], ["Si", 0.9425, 0.434, 0.8698], ["Si", 0.6897, 0.4571, 0.8472], ["Si", 0.885, 0.3378, 0.6999], ["Ca", 0.5631, 0.161, 0.8809], ["O", 0.6736, 0.653, 0.919], ["O", 0.7887, 0.5951, 0.615], ["O", 0.8937, 0.9432, 0.7066], ["Ca", 0.7256, 0.1373, 0.7437], ["Ca", 0.4813, 0.2103, 0.8148], ["Si", 0.8085, 0.7706, 0.7107], ["Si", 0.2361, 0.324, 0.6978], ["O", 0.9091, 0.7054, 0.7065], ["O", 0.0616, 0.1485, 0.8408], ["O", 0.488, 0.0187, 0.9626], ["Si", 0.8365, 0.0048, 0.6252], ["O", 0.3844, 0.8019, 0.8323], ["O", 0.3421, 0.1632, 0.6119], ["O", 0.6421, 0.2923, 0.9605], ["O", 0.8071, 0.0173, 0.8635], ["O", 0.3546, 0.9235, 0.8763], ["O", 0.1657, 0.8348, 0.6111], ["Ca", 0.5539, 0.2944, 0.6904], ["O", 0.6725, 0.4556, 0.814], ["O", 0.3006, 0.4357, 0.6727], ["O", 0.5728, 0.8719, 0.7374], ["Si", 0.3405, 0.5178, 0.9481], ["O", 0.9481, 0.8208, 0.8011], ["Ca", 0.5155, 0.5328, 0.7258], ["O", 0.0869, 0.5673, 0.8611], ["O", 0.9583, 0.2945, 0.8657], ["O", 0.0992, 0.178, 0.6841], ["O", 0.3032, 0.6391, 0.963], ["O", 0.1674, 0.37, 0.7227], ["O", 0.7648, 0.3354, 0.6808], ["O", 0.4162, 0.2221, 0.7687], ["Ca", 0.5476, 0.6113, 0.8807], ["O", 0.4354, 0.1276, 0.6585], ["Si", 0.0221, 0.7363, 0.7874], ["Ca", 0.8946, 0.5707, 0.667], ["O", 0.3576, 0.6257, 0.7334], ["Ca", 0.6304, 0.9277, 0.8262], ["O", 0.1526, 0.7049, 0.6566], ["Si", 0.1632, 0.6567, 0.9504], ["O", 0.2264, 0.3732, 0.962], ["O", 0.3312, 0.8558, 0.7184], ["O", 0.0261, 0.5448, 0.6149], ["Si", 0.3805, 0.9391, 0.8431], ["O", 0.6968, 0.8276, 0.9626], ["O", 0.5347, 0.1686, 0.7293], ["O", 0.4531, 0.1445, 0.9189], ["Si", 0.5732, 0.2816, 0.754], ["Si", 0.7194, 0.9772, 0.893], ["O", 0.1623, 0.3326, 0.6164], ["O", 0.6211, 0.7773, 0.7873], ["Ca", 0.3129, 0.684, 0.8823], ["O", 0.2797, 0.9878, 0.8289], ["O", 0.8263, 0.1368, 0.614], ["Si", 0.8373, 0.9831, 0.9499], ["Ca", 0.8563, 0.4119, 0.7991], ["Si", 0.9268, 0.0775, 0.6883], ["Ca", 0.5225, 0.6404, 0.6584], ["Si", 0.6374, 0.4771, 0.6267], ["O", 0.1712, 0.7955, 0.9641], ["O", 0.5008, 0.563, 0.9641], ["O", 0.0238, 0.5132, 0.9615], ["O", 0.8238, 0.1144, 0.9624], ["O", 0.8696, 0.3632, 0.732], ["O", 0.3642, 0.5404, 0.9164], ["Si", 0.4713, 0.1549, 0.6264], ["Ca", 0.2322, 0.9205, 0.9138], ["O", 0.6245, 0.4395, 0.7453], ["O", 0.7055, 0.1081, 0.9033], ["O", 0.7767, 0.6338, 0.9649], ["O", 0.6658, 0.6895, 0.6935], ["O", 0.1342, 0.8177, 0.7632], ["Si", 0.4851, 0.1568, 0.9508], ["Ca", 0.7191, 0.6269, 0.7849], ["O", 0.8095, 0.4034, 0.8484], ["O", 0.4967, 0.0345, 0.6142], ["O", 0.3489, 0.5325, 0.8543], ["O", 0.3586, 0.1702, 0.9648], ["Ca", 0.9829, 0.0484, 0.7949], ["O", 0.3239, 0.2956, 0.8092], ["Si", 0.6845, 0.8556, 0.7587], ["O", 0.1418, 0.5013, 0.7694], ["Ca", 0.2244, 0.59, 0.8205], ["O", 0.8801, 0.439, 0.8996], ["O", 0.299, 0.6809, 0.6163], ["O", 0.0426, 0.8368, 0.8906], ["Ca", 0.0229, 0.6095, 0.735], ["O", 0.3588, 0.2989, 0.7086], ["O", 0.6591, 0.2482, 0.777], ["Ca", 0.3562, 0.8891, 0.6704], ["Si", 0.9243, 0.159, 0.8467], ["Si", 0.1609, 0.6987, 0.6237], ["O", 0.8204, 0.9658, 0.9174], ["O", 0.7462, 0.6026, 0.863], ["Ca", 0.2748, 0.0134, 0.7433], ["O", 0.8492, 0.1475, 0.8174], ["O", 0.5429, 0.068, 0.8378], ["O", 0.699, 0.8555, 0.6166], ["O", 0.8682, 0.175, 0.7005], ["Ca", 0.1416, 0.4654, 0.6489], ["Ca", 0.8717, 0.6477, 0.9046], ["Ca", 0.1803, 0.1739, 0.6378], ["O", 0.5823, 0.832, 0.8851], ["Ca", 0.2838, 0.3123, 0.8522], ["O", 0.5369, 0.336, 0.8587], ["Ca", 0.0576, 0.8189, 0.8464], ["Si", 0.3002, 0.272, 0.7771], ["O", 0.7381, 0.7541, 0.7429], ["Si", 0.6649, 0.6669, 0.9506], ["O", 0.5133, 0.5011, 0.6147], ["O", 0.3423, 0.4264, 0.7628], ["O", 0.0254, 0.4658, 0.6871], ["O", 0.973, 0.9856, 0.9625], ["O", 0.8609, 0.0196, 0.6583]]}, "structure_after_r2scan": {"lattice_angstrom": [[9.567, 5.524, 0.0], [-9.567, 5.524, 0.0], [0.0, 0.0, 48.631]], "sites_fractional": [["Ga", 0.002, 0.5046, 0.5775], ["Ga", 0.1665, 0.8383, 0.5736], ["Ga", 0.997, 1.0, 0.5755], ["Ga", 0.1646, 0.3344, 0.5795], ["Ga", 0.3302, 0.6697, 0.5778], ["Ga", 0.3325, 0.168, 0.5739], ["Ga", 0.4977, 0.5025, 0.5768], ["Ga", 0.6696, 0.8364, 0.5786], ["Ga", 0.4988, 0.0023, 0.5771], ["Ga", 0.6634, 0.3322, 0.5752], ["Ga", 0.829, 0.6615, 0.5782], ["Ga", 0.8335, 0.1674, 0.5768], ["N", 0.1664, 0.6687, 0.5624], ["N", 0.335, 0.0027, 0.5619], ["N", 0.1648, 0.1679, 0.5636], ["N", 0.3317, 0.5031, 0.5649], ["N", 0.5012, 0.8353, 0.5655], ["N", 0.5, 0.3373, 0.5627], ["N", 0.6667, 0.6695, 0.5644], ["N", 0.831, 0.0001, 0.5627], ["N", 0.6668, 0.1683, 0.5638], ["N", 0.8322, 0.4976, 0.564], ["N", 0.993, 0.8301, 0.5639], ["N", 0.9997, 0.3365, 0.5647], ["Ga", 0.1668, 0.6662, 0.5231], ["Ga", 0.3341, 0.0003, 0.5226], ["Ga", 0.166, 0.1674, 0.5236], ["Ga", 0.3327, 0.5002, 0.5243], ["Ga", 0.5004, 0.8334, 0.5245], ["Ga", 0.5003, 0.3345, 0.523], ["Ga", 0.6671, 0.6677, 0.5242], ["Ga", 0.8324, 0.9996, 0.5233], ["Ga", 0.667, 0.1668, 0.5236], ["Ga", 0.834, 0.5, 0.5237], ["Ga", 0.998, 0.8325, 0.5236], ["Ga", 0.0004, 0.334, 0.5244], ["N", 0.0, 0.5, 0.5104], ["N", 0.1667, 0.8333, 0.5104], ["N", 0.0, 0.0, 0.5104], ["N", 0.1667, 0.3333, 0.5104], ["N", 0.3333, 0.6667, 0.5104], ["N", 0.3333, 0.1667, 0.5104], ["N", 0.5, 0.5, 0.5104], ["N", 0.6667, 0.8333, 0.5104], ["N", 0.5, 0.0, 0.5104], ["N", 0.6667, 0.3333, 0.5104], ["N", 0.8333, 0.6667, 0.5104], ["N", 0.8333, 0.1667, 0.5104], ["Ga", 0.0, 0.5, 0.4701], ["Ga", 0.1667, 0.8333, 0.4701], ["Ga", 0.0, 0.0, 0.4701], ["Ga", 0.1667, 0.3333, 0.4701], ["Ga", 0.3333, 0.6667, 0.4701], ["Ga", 0.3333, 0.1667, 0.4701], ["Ga", 0.5, 0.5, 0.4701], ["Ga", 0.6667, 0.8333, 0.4701], ["Ga", 0.5, 0.0, 0.4701], ["Ga", 0.6667, 0.3333, 0.4701], ["Ga", 0.8333, 0.6667, 0.4701], ["Ga", 0.8333, 0.1667, 0.4701], ["N", 0.1667, 0.6667, 0.457], ["N", 0.3333, 1.0, 0.457], ["N", 0.1667, 0.1667, 0.457], ["N", 0.3333, 0.5, 0.457], ["N", 0.5, 0.8333, 0.457], ["N", 0.5, 0.3333, 0.457], ["N", 0.6667, 0.6667, 0.457], ["N", 0.8333, 1.0, 0.457], ["N", 0.6667, 0.1667, 0.457], ["N", 0.8333, 0.5, 0.457], ["N", 0.0, 0.8333, 0.457], ["N", 1.0, 0.3333, 0.457], ["Ga", 0.1667, 0.6667, 0.4167], ["Ga", 0.3333, 1.0, 0.4167], ["Ga", 0.1667, 0.1667, 0.4167], ["Ga", 0.3333, 0.5, 0.4167], ["Ga", 0.5, 0.8333, 0.4167], ["Ga", 0.5, 0.3333, 0.4167], ["Ga", 0.6667, 0.6667, 0.4167], ["Ga", 0.8333, 1.0, 0.4167], ["Ga", 0.6667, 0.1667, 0.4167], ["Ga", 0.8333, 0.5, 0.4167], ["Ga", 0.0, 0.8333, 0.4167], ["Ga", 1.0, 0.3333, 0.4167], ["N", 0.0, 0.5, 0.4036], ["N", 0.1667, 0.8333, 0.4036], ["N", 0.0, 0.0, 0.4036], ["N", 0.1667, 0.3333, 0.4036], ["N", 0.3333, 0.6667, 0.4036], ["N", 0.3333, 0.1667, 0.4036], ["N", 0.5, 0.5, 0.4036], ["N", 0.6667, 0.8333, 0.4036], ["N", 0.5, 0.0, 0.4036], ["N", 0.6667, 0.3333, 0.4036], ["N", 0.8333, 0.6667, 0.4036], ["N", 0.8333, 0.1667, 0.4036], ["Ga", 0.0, 0.5, 0.3633], ["Ga", 0.1667, 0.8333, 0.3633], ["Ga", 0.0, 0.0, 0.3633], ["Ga", 0.1667, 0.3333, 0.3633], ["Ga", 0.3333, 0.6667, 0.3633], ["Ga", 0.3333, 0.1667, 0.3633], ["Ga", 0.5, 0.5, 0.3633], ["Ga", 0.6667, 0.8333, 0.3633], ["Ga", 0.5, 0.0, 0.3633], ["Ga", 0.6667, 0.3333, 0.3633], ["Ga", 0.8333, 0.6667, 0.3633], ["Ga", 0.8333, 0.1667, 0.3633], ["N", 0.1667, 0.6667, 0.3502], ["N", 0.3333, 1.0, 0.3502], ["N", 0.1667, 0.1667, 0.3502], ["N", 0.3333, 0.5, 0.3502], ["N", 0.5, 0.8333, 0.3502], ["N", 0.5, 0.3333, 0.3502], ["N", 0.6667, 0.6667, 0.3502], ["N", 0.8333, 1.0, 0.3502], ["N", 0.6667, 0.1667, 0.3502], ["N", 0.8333, 0.5, 0.3502], ["N", 0.0, 0.8333, 0.3502], ["N", 1.0, 0.3333, 0.3502], ["H", 0.3333, 1.0, 0.3292], ["H", 0.1667, 0.1667, 0.3292], ["H", 0.3333, 0.5, 0.3292], ["H", 0.5, 0.8333, 0.3292], ["H", 0.6667, 0.6667, 0.3292], ["H", 0.6667, 0.1667, 0.3292], ["H", 0.8333, 0.5, 0.3292], ["H", 0.0, 0.8333, 0.3292], ["H", 1.0, 0.3333, 0.3292], ["Ga", 0.0027, 0.4991, 0.9993], ["Ga", 0.1694, 0.8311, 0.0005], ["Ga", 0.0017, 0.998, 0.9997], ["Ga", 0.1734, 0.335, 0.9981], ["Ga", 0.3321, 0.665, 0.0019], ["Ga", 0.3347, 0.1658, 0.0006], ["Ga", 0.5011, 0.5024, 0.0022], ["Ga", 0.669, 0.8323, 0.0023], ["Ga", 0.4988, 0.0015, 0.9989], ["Ga", 0.6667, 0.3307, 0.9983], ["Ga", 0.8324, 0.6634, 0.0013], ["Ga", 0.8323, 0.1589, 0.0], ["N", 0.1666, 0.6631, 0.0144], ["N", 0.3323, 0.9978, 0.0141], ["N", 0.1673, 0.1668, 0.0124], ["N", 0.3348, 0.5007, 0.0143], ["N", 0.5009, 0.8338, 0.012], ["N", 0.5041, 0.337, 0.0131], ["N", 0.6668, 0.6669, 0.0149], ["N", 0.8347, 0.9967, 0.0144], ["N", 0.6692, 0.1656, 0.013], ["N", 0.8344, 0.4957, 0.0124], ["N", 0.0012, 0.831, 0.0127], ["N", 0.0019, 0.3297, 0.0112], ["Ga", 0.1661, 0.6662, 0.0539], ["Ga", 0.3332, 0.9995, 0.0535], ["Ga", 0.1668, 0.167, 0.0528], ["Ga", 0.333, 0.4996, 0.0539], ["Ga", 0.5, 0.8342, 0.0531], ["Ga", 0.5011, 0.3338, 0.0532], ["Ga", 0.6667, 0.6667, 0.0544], ["Ga", 0.834, 0.0002, 0.0539], ["Ga", 0.667, 0.1667, 0.0529], ["Ga", 0.8332, 0.4985, 0.0529], ["Ga", 0.0005, 0.8335, 0.0531], ["Ga", 0.0006, 0.3329, 0.0524], ["N", 0.0, 0.5, 0.0666], ["N", 0.1667, 0.8333, 0.0666], ["N", 0.0, 0.0, 0.0666], ["N", 0.1667, 0.3333, 0.0666], ["N", 0.3333, 0.6667, 0.0666], ["N", 0.3333, 0.1667, 0.0666], ["N", 0.5, 0.5, 0.0666], ["N", 0.6667, 0.8333, 0.0666], ["N", 0.5, 0.0, 0.0666], ["N", 0.6667, 0.3333, 0.0666], ["N", 0.8333, 0.6667, 0.0666], ["N", 0.8333, 0.1667, 0.0666], ["Ga", 0.0, 0.5, 0.1068], ["Ga", 0.1667, 0.8333, 0.1068], ["Ga", 0.0, 0.0, 0.1068], ["Ga", 0.1667, 0.3333, 0.1068], ["Ga", 0.3333, 0.6667, 0.1068], ["Ga", 0.3333, 0.1667, 0.1068], ["Ga", 0.5, 0.5, 0.1068], ["Ga", 0.6667, 0.8333, 0.1068], ["Ga", 0.5, 0.0, 0.1068], ["Ga", 0.6667, 0.3333, 0.1068], ["Ga", 0.8333, 0.6667, 0.1068], ["Ga", 0.8333, 0.1667, 0.1068], ["N", 0.1667, 0.6667, 0.12], ["N", 0.3333, 1.0, 0.12], ["N", 0.1667, 0.1667, 0.12], ["N", 0.3333, 0.5, 0.12], ["N", 0.5, 0.8333, 0.12], ["N", 0.5, 0.3333, 0.12], ["N", 0.6667, 0.6667, 0.12], ["N", 0.8333, 1.0, 0.12], ["N", 0.6667, 0.1667, 0.12], ["N", 0.8333, 0.5, 0.12], ["N", 0.0, 0.8333, 0.12], ["N", 1.0, 0.3333, 0.12], ["Ga", 0.1667, 0.6667, 0.1602], ["Ga", 0.3333, 1.0, 0.1602], ["Ga", 0.1667, 0.1667, 0.1602], ["Ga", 0.3333, 0.5, 0.1602], ["Ga", 0.5, 0.8333, 0.1602], ["Ga", 0.5, 0.3333, 0.1602], ["Ga", 0.6667, 0.6667, 0.1602], ["Ga", 0.8333, 1.0, 0.1602], ["Ga", 0.6667, 0.1667, 0.1602], ["Ga", 0.8333, 0.5, 0.1602], ["Ga", 0.0, 0.8333, 0.1602], ["Ga", 1.0, 0.3333, 0.1602], ["N", 0.0, 0.5, 0.1734], ["N", 0.1667, 0.8333, 0.1734], ["N", 0.0, 0.0, 0.1734], ["N", 0.1667, 0.3333, 0.1734], ["N", 0.3333, 0.6667, 0.1734], ["N", 0.3333, 0.1667, 0.1734], ["N", 0.5, 0.5, 0.1734], ["N", 0.6667, 0.8333, 0.1734], ["N", 0.5, 0.0, 0.1734], ["N", 0.6667, 0.3333, 0.1734], ["N", 0.8333, 0.6667, 0.1734], ["N", 0.8333, 0.1667, 0.1734], ["Ga", 0.0, 0.5, 0.2136], ["Ga", 0.1667, 0.8333, 0.2136], ["Ga", 0.0, 0.0, 0.2136], ["Ga", 0.1667, 0.3333, 0.2136], ["Ga", 0.3333, 0.6667, 0.2136], ["Ga", 0.3333, 0.1667, 0.2136], ["Ga", 0.5, 0.5, 0.2136], ["Ga", 0.6667, 0.8333, 0.2136], ["Ga", 0.5, 0.0, 0.2136], ["Ga", 0.6667, 0.3333, 0.2136], ["Ga", 0.8333, 0.6667, 0.2136], ["Ga", 0.8333, 0.1667, 0.2136], ["N", 0.1667, 0.6667, 0.2268], ["N", 0.3333, 1.0, 0.2268], ["N", 0.1667, 0.1667, 0.2268], ["N", 0.3333, 0.5, 0.2268], ["N", 0.5, 0.8333, 0.2268], ["N", 0.5, 0.3333, 0.2268], ["N", 0.6667, 0.6667, 0.2268], ["N", 0.8333, 1.0, 0.2268], ["N", 0.6667, 0.1667, 0.2268], ["N", 0.8333, 0.5, 0.2268], ["N", 0.0, 0.8333, 0.2268], ["N", 1.0, 0.3333, 0.2268], ["H", 0.3333, 1.0, 0.2478], ["H", 0.1667, 0.1667, 0.2478], ["H", 0.3333, 0.5, 0.2478], ["H", 0.5, 0.8333, 0.2478], ["H", 0.6667, 0.6667, 0.2478], ["H", 0.6667, 0.1667, 0.2478], ["H", 0.8333, 0.5, 0.2478], ["H", 0.0, 0.8333, 0.2478], ["H", 1.0, 0.3333, 0.2478], ["Si", 0.4475, 0.801, 0.7177], ["O", 0.9124, 0.6192, 0.7716], ["O", 0.6428, 0.4865, 0.6593], ["Ca", 0.8265, 0.2891, 0.9322], ["O", 0.4804, 0.7912, 0.6855], ["O", 0.9812, 0.0077, 0.6134], ["O", 0.832, 0.0289, 0.7604], ["O", 0.6155, 0.3206, 0.6159], ["O", 0.0763, 0.6872, 0.813], ["Si", 0.2617, 0.4992, 0.7478], ["O", 0.184, 0.6873, 0.918], ["O", 0.1794, 0.1591, 0.761], ["Si", 0.947, 0.4258, 0.8685], ["Si", 0.6984, 0.4665, 0.8468], ["Si", 0.9, 0.3497, 0.6993], ["Ca", 0.5719, 0.1689, 0.8798], ["O", 0.6859, 0.6557, 0.9187], ["O", 0.7934, 0.5999, 0.6147], ["O", 0.9222, 0.9607, 0.7054], ["Ca", 0.7456, 0.1582, 0.7442], ["Ca", 0.4921, 0.2236, 0.8144], ["Si", 0.8312, 0.7882, 0.7094], ["Si", 0.2547, 0.3436, 0.6971], ["O", 0.9298, 0.7203, 0.706], ["O", 0.0639, 0.1258, 0.8448], ["O", 0.49, 0.0209, 0.9623], ["Si", 0.8412, 0.0085, 0.6255], ["O", 0.393, 0.8152, 0.8303], ["O", 0.3451, 0.1657, 0.6118], ["O", 0.6471, 0.2948, 0.9606], ["O", 0.8, 0.0037, 0.8638], ["O", 0.3664, 0.9343, 0.8751], ["O", 0.1697, 0.8381, 0.6108], ["Ca", 0.564, 0.3002, 0.6904], ["O", 0.6857, 0.4739, 0.8137], ["O", 0.3244, 0.4609, 0.6731], ["O", 0.5933, 0.8935, 0.736], ["Si", 0.3435, 0.5187, 0.9476], ["O", 0.9628, 0.8447, 0.8], ["Ca", 0.5357, 0.5489, 0.7229], ["O", 0.0951, 0.5486, 0.8588], ["O", 0.9521, 0.2793, 0.8651], ["O", 0.1146, 0.2019, 0.6825], ["O", 0.3046, 0.6398, 0.9623], ["O", 0.1876, 0.3902, 0.7221], ["O", 0.7761, 0.3454, 0.6811], ["O", 0.4359, 0.243, 0.769], ["Ca", 0.553, 0.6138, 0.881], ["O", 0.4419, 0.1348, 0.6583], ["Si", 0.0376, 0.7579, 0.788], ["Ca", 0.9051, 0.5782, 0.6673], ["O", 0.3833, 0.6442, 0.7321], ["Ca", 0.6367, 0.9322, 0.8238], ["O", 0.1636, 0.714, 0.6564], ["Si", 0.1648, 0.6584, 0.9496], ["O", 0.2305, 0.3747, 0.962], ["O", 0.3459, 0.8672, 0.7177], ["O", 0.0325, 0.5497, 0.6149], ["Si", 0.3903, 0.9513, 0.8419], ["O", 0.7006, 0.8284, 0.9624], ["O", 0.5514, 0.1829, 0.7299], ["O", 0.4634, 0.1517, 0.9184], ["Si", 0.5912, 0.3, 0.7539], ["Si", 0.7164, 0.9742, 0.8937], ["O", 0.1671, 0.3307, 0.6163], ["O", 0.6392, 0.7962, 0.7852], ["Ca", 0.3167, 0.6863, 0.881], ["O", 0.2952, 0.0093, 0.8283], ["O", 0.829, 0.1384, 0.6137], ["Si", 0.8396, 0.9849, 0.9498], ["Ca", 0.8723, 0.4419, 0.7996], ["Si", 0.944, 0.0939, 0.688], ["Ca", 0.5434, 0.664, 0.6573], ["Si", 0.6431, 0.4824, 0.6269], ["O", 0.1751, 0.7969, 0.9639], ["O", 0.5044, 0.5648, 0.9634], ["O", 0.026, 0.5154, 0.9612], ["O", 0.8245, 0.1153, 0.9623], ["O", 0.8924, 0.3822, 0.7312], ["O", 0.3654, 0.5392, 0.916], ["Si", 0.4757, 0.1598, 0.6263], ["Ca", 0.2448, 0.9276, 0.9126], ["O", 0.6414, 0.4559, 0.7438], ["O", 0.7081, 0.1095, 0.903], ["O", 0.7778, 0.6332, 0.9656], ["O", 0.6929, 0.7107, 0.6909], ["O", 0.1522, 0.837, 0.7639], ["Si", 0.4905, 0.1608, 0.9504], ["Ca", 0.7307, 0.6429, 0.7836], ["O", 0.8139, 0.4065, 0.848], ["O", 0.5004, 0.0392, 0.614], ["O", 0.3643, 0.5446, 0.8531], ["O", 0.3634, 0.1739, 0.9643], ["Ca", 0.0023, 0.0669, 0.7917], ["O", 0.3125, 0.2949, 0.8075], ["Si", 0.7048, 0.8744, 0.7567], ["O", 0.1669, 0.5259, 0.7683], ["Ca", 0.232, 0.6058, 0.8187], ["O", 0.8908, 0.4396, 0.8985], ["O", 0.3045, 0.685, 0.6157], ["O", 0.0573, 0.8557, 0.8895], ["Ca", 0.0429, 0.6284, 0.7358], ["O", 0.3728, 0.3108, 0.7075], ["O", 0.6801, 0.2706, 0.7768], ["Ca", 0.3674, 0.8993, 0.6703], ["Si", 0.9265, 0.142, 0.8476], ["Si", 0.1674, 0.7037, 0.6238], ["O", 0.8241, 0.9687, 0.9174], ["O", 0.7519, 0.609, 0.8634], ["Ca", 0.2945, 0.0293, 0.7431], ["O", 0.8627, 0.1321, 0.8172], ["O", 0.5541, 0.0788, 0.8365], ["O", 0.7015, 0.8586, 0.6173], ["O", 0.8795, 0.1852, 0.7003], ["Ca", 0.1591, 0.4735, 0.6484], ["Ca", 0.8902, 0.6585, 0.9016], ["Ca", 0.1784, 0.167, 0.6378], ["O", 0.5768, 0.8285, 0.8884], ["Ca", 0.2884, 0.3232, 0.851], ["O", 0.5437, 0.3442, 0.8575], ["Ca", 0.071, 0.8967, 0.8458], ["Si", 0.3132, 0.2858, 0.7749], ["O", 0.755, 0.7705, 0.7408], ["Si", 0.6703, 0.6677, 0.9501], ["O", 0.5192, 0.5062, 0.6147], ["O", 0.3634, 0.4437, 0.7616], ["O", 0.038, 0.4709, 0.6847], ["O", 0.9759, 0.9891, 0.9625], ["O", 0.8763, 0.032, 0.658]]}, "definitions": "The barrier for holes is the channel's valence edge less the insulator's, and that for electrons is the insulator's conduction edge less the channel's. By our own rule, the glass's valence edge passes over one filled level for every 20 anions, which in oxides usually puts it 0.2 to 0.7 eV under the highest, and with nitrogen can put it further. Its conduction edge passes over up to as many empty levels that are spread over fewer than ten atoms.", "run_times": ["r²SCAN and HSE06 on the channel's crystal (4 atoms): 11 s on 16 vCPUs (Intel Xeon).", "melt, quench and vibrations of the glass with PET-MAD, 6 runs (115 atoms): 2,171 to 2,565 s each on 4 vCPUs (AMD EPYC).", "r²SCAN relaxation of the glass in the DFT code, 6 runs (115 atoms): 167 to 772 s each on 16 vCPUs (AMD EPYC, Intel Xeon).", "levels of the glass in the DFT code, once with HSE06 and twice with dielectric-dependent PBE0, 6 runs (115 atoms): 275 to 864 s each on 16 vCPUs (AMD EPYC, Intel Xeon).", "melt and quench of the insulator on the channel with PET-MAD, 10 runs (297 atoms): 1,211 to 1,948 s each on 16 vCPUs (AMD EPYC).", "r²SCAN relaxation of the stack in the DFT code, 10 runs (387 atoms): 378 to 1,116 s each on 16 vCPUs (AMD EPYC, Intel Xeon)."]}